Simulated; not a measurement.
{"formula": "YbSiO3", "space_group": "Pm-3m", "property": "optical response and colour of a metal", "method": {"name": "r²SCAN", "program": "dft", "known_error": "In our tests on 21 metals, its reflectance near 633 nm missed the measured one by 4 percentage points in the median, but by 19 to 28 in copper, TiN and AuAl₂, and in an earlier test by 38 in VN."}, "notes": ["The spectrum is that of independent particles, without local fields or spin–orbit coupling. The free electrons' damping isn't calculated, but taken as 0.1 eV. The transitions between bands are smeared by 0.1 eV, and their lifetimes, which would smooth peaks and dips, are left out.", "A reflectance is a flat surface's at normal incidence, and the colour is that of its mirror reflection in daylight. They and ε are means over polarisations. The film is free-standing and has that mean ε, and the sunlight is AM1.5G. The sphere is far smaller than the wavelength, and a value for a range is a mean over photon energy.", "Correlation, which makes the electrons of a narrow f band heavier, is left out, so the real plasma energies are probably lower. r²SCAN misplaces the f levels of Yb, so the transitions from or to them are unreliable.", "The remaining notes are on the crystal's structure and ground state.", "r²SCAN binds trivalent Yb too weakly, by about 0.6 eV for each Yb atom beyond its usual error, and divalent YbCl₂ by 0.4, in our tests against measurement."], "caution": "Some of these results are doubtful; see the notes after them.", "values": {"unscreened_plasma_energy_of_free_electrons_eV": null, "lowest_plasmon_eV": null, "interband_onset_eV": null, "reflectance_percent": {"450 nm": 15, "550 nm": 14, "633 nm": 14, "650 nm": 14}, "permittivity_at_633_nm": {"ε1": 4.5, "ε2": 0.99}, "interband_ε2": {"0.5 eV": 0.54, "0.75 eV": 0.26, "1 eV": 0.19, "1.25 eV": 0.33, "1.5 eV": 0.88, "2 eV": 0.97, "3 eV": 1.3, "5 eV": 1.1}, "colour_CIELAB": {"L*": 44, "a*": 0, "b*": -2, "C*": 2}, "sunlight_absorbed_by_an_opaque_piece_percent": 86, "daylight_through_a_10_nm_film_percent": 86, "absorption_of_a_small_sphere_in_water_um2_per_um3": {"400 to 700 nm": 4.0, "700 to 1350 nm": 1.6}, "mean_interband_ε2_from_800_to_2500_nm": 0.39}, "structure": {"cell": {"a": 3.605}, "sites": [["Yb", "1a", 0, 0, 0], ["Si", "1b", 0.5, 0.5, 0.5], ["O", "3c", 0, 0.5, 0.5]], "relaxed_in": "r²SCAN", "starting_structure": "a calculated one from the Open Quantum Materials Database"}, "ground_state": {"method": "r²SCAN", "program": "dft", "energy_above_hull_meV_per_atom": 254, "magnetic_order": "none"}, "notes_on_the_results": {"notes": ["In this method it is a semimetal, whose few free carriers depend on how the Fermi level is smeared. Their plasma energy comes out about 1.2 eV, which is too rough to count as a value, and the plasmon gets none either.", "Up to 8 eV, the mean ε₂ of the transitions between bands has a local peak of 2.7 at 4.2 eV. It is already over 1 at 0.3 eV, the lowest energy that is looked at, so no onset is given. But it falls under 1 higher up. Counting only energies below 5 eV, it stays there longest from 0.40 eV, and that stretch ends at 2.37 eV.", "Between 0.5 and 5 eV, a small sphere of it in water absorbs with its most prominent peak at 4.40 eV, where its cross-section for each volume is 24 μm² per μm³ and ε is 3.0 + 2.5i. The sphere's plasmon needs ε₁ near −3.5 and a small ε₂.", "The remaining notes are on the crystal's structure and ground state.", "Another structure of this formula, one built by analogy with a form of CaSiO₃, in space group P-1, lies 227 meV per atom below the crystal.", "r²SCAN puts ytterbium's filled 4f states too high, which often closes a gap. In that functional the crystal's electrons nearly fill whole bands, so the real one may well be a semiconductor.", "Spin–orbit coupling takes the ground state's density of states at the Fermi level from 0.21 to 0.00 per eV per atom."]}, "run_times": {"this_property": ["r²SCAN single point with independent-particle optics (5 atoms, 1,372 k-points, 46 bands, k·p interpolation between the k-points): 1.8 min on 4 vCPUs (Intel Xeon)."]}}